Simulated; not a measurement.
{"formula": "SrIn2Sn2", "space_group": "I4/mmm", "property": "electric field gradients and quadrupole couplings", "method": {"name": "r²SCAN", "program": "dft", "known_error": "In our tests on 74 crystals, 83 quadrupole couplings of various elements lay typically 10% from the measured ones, and within 25% four times in five, though small ones can be far off."}, "notes": ["The gradients are for atoms at rest. Vzz is the tensor's principal value of largest size. A coupling is the size of eQVzz/h, for the isotope's tabulated quadrupole moment Q (Stone, IAEA, INDC(NDS)-0833, 2021).", "Spin–orbit coupling is left out, which can move the gradients at and beside In and Sn. In our tests it moved some heavy elements' by next to nothing, and Bi's in Bi₂Se₃ by over half.", "The remaining notes are on the crystal's structure and ground state.", "r²SCAN puts grey tin, the reference for Sn, about 0.1 eV per atom too far below white tin, the metal (against the real difference in Mehl et al., arXiv:2010.07168). So a metal's formation energy can be about 0.1 eV too high for each Sn atom, as our fit to measured intermetallics also finds, with a wide scatter. That changes its energy above the hull only where elemental Sn is a competing phase."], "caution": "Some of these results are doubtful; see the notes after them.", "structure": {"cell": {"a": 5.3, "c": 10.894}, "sites": [["Sr", "2a", 0, 0, 0], ["In", "4e", 0, 0, 0.3724], ["Sn", "4d", 0, 0.5, 0.25]], "relaxed_in": "r²SCAN", "starting_structure": "a calculated one from the Alexandria database"}, "values": {"sites": {"Sr": {"Vzz_1e21_V_per_m2": -1.5, "asymmetry": 0.0, "isotope": "87Sr", "quadrupole_coupling_size_MHz": 11.1, "highest_NQR_line_MHz": 1.85}, "In": {"Vzz_1e21_V_per_m2": -7.89, "asymmetry": 0.0, "Vzz_axis": "along c (towards a neighbouring In)", "isotope": "115In", "quadrupole_coupling_size_MHz": 147, "highest_NQR_line_MHz": 24.5}, "Sn": {"Vzz_1e21_V_per_m2": -14.4, "asymmetry": 0.0}}}, "ground_state": {"method": "r²SCAN", "program": "dft", "energy_above_hull_meV_per_atom": 72, "magnetic_order": "none"}, "notes_on_the_results": {"notes": ["By Löwdin's projections, In's p orbital along the axis of Vzz holds 0.77 electrons, and the two across it 0.69 each on average. These counts move charge from anions to cations, so they compare only between sites with like neighbours, and to about 0.03 electron. In our tests an imbalance of under 0.2 electron followed the gradient poorly.", "At Sr and Sn, a coarser mesh of k-points may change the gradient by up to a quarter, or by 0.04 × 10²¹ V/m² where it is small.", "The remaining notes are on the crystal's structure and ground state.", "Another structure of this formula, one from Alexandria in space group P-3m1, lies 64 meV per atom below the crystal."]}, "run_times": {"this_property": ["r²SCAN single point with electric field gradients (5 atoms, 3,200 k-points): 7 s on 16 vCPUs (Intel Xeon).", "r²SCAN single point with electric field gradients (5 atoms, 1,152 k-points): 23 s on 4 vCPUs (Intel Xeon).", "r²SCAN single point (5 atoms, 600 k-points): 19 s on 4 vCPUs (Intel Xeon).", "Together these used 4.7 vCPU-minutes."]}}